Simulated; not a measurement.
{"formula": "YAgIn5", "space_group": "P4/mmm", "property": "Bader charges", "method": {"name": "r²SCAN, with Bader's analysis of the density", "program": "our DFT code", "known_error": "In our tests on over 100 crystals, our DFT code's and VASP's mean charges of an element differed by 0.01 e in the median, and by about 0.3 e at most, in perchlorates, where our DFT code's match a calculation with all the electrons."}, "notes": ["Sites are numbered by element in the order of the structure's list, and are given only where an element's atoms differ by 0.05 e or more.", "A Bader charge is not an oxidation state: in a salt it's usually smaller, and in an alloy it also counts how the atoms share the space.", "Our own script averages the atoms' charges, and gives any maximum of the density on a bond between two like atoms of a non-metal or metalloid to those atoms.", "Electrons between the atoms, as in an electride, count as an atom's unless the density has a maximum there."], "values": {"mean_charges_e": {"Y": 1.49, "Ag": -0.52, "In": -0.19}, "charges_of_unlike_sites_e": {"In1": -0.37, "In2": -0.15}, "mean_basin_volumes_Å3": {"Y": 17.4, "Ag": 21.3, "In": 26.7}}, "structure": {"cell": {"a": 4.831, "c": 7.379}, "sites": [["Y", "1a", 0, 0, 0], ["Ag", "1b", 0, 0, 0.5], ["In", "1c", 0.5, 0.5, 0], ["In", "4i", 0, 0.5, 0.2906]], "relaxed_in": "r²SCAN", "starting_structure": "a calculated one from the Alexandria database"}, "ground_state": {"method": "r²SCAN", "program": "our DFT code", "energy_above_hull_meV_per_atom": 38, "magnetic_order": "none"}, "run_times": {"this_property": ["Our DFT code, r²SCAN single point with Bader charges (7 atoms, 500 k-points): 18 s on 4 vCPUs (AMD EPYC)."]}}